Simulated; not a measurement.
{"formula": "NdSb", "space_group": "Fm-3m", "property": "orbital make-up of the electronic states", "method": {"name": "r²SCAN+rVV10, with Löwdin's projections of the states", "program": "our DFT code", "known_error": "In our tests on 61 crystals, our DFT code and VASP agreed within 0.05 eV on a centre and 1 point on a share nine times in ten, but another choice of orbitals often changes a share by 10 to 60% of itself, and typically moves a centre by 0.1 eV, or by 0.3 for an early metal's d and 0.7 for a metal's p."}, "notes": ["Our DFT code projects the states on free atoms' orbitals, made orthogonal by Löwdin's method, and our own script averages over energy, so counts and shares are approximate.", "A shell's centre is the mean energy of the middle 80% of its filled states, over all its element's atoms, and its marks are the means around their 10% and 90% points. Its count includes its share of the bonds, so a formally empty shell has one too.", "Energies are from the Fermi level, and states are counted down to −17 eV. A shell may have gaps between its marks, so its centre is a mean and needn't be a level. Weight in a distant band can pull a mark far out, and the centre too.", "Densities of states are of both spins, and are converged to about 5%, except beside narrow peaks and in dips. Those at the Fermi level are averaged over about 0.1 eV, so beside a steep edge they take in its tail.", "The rest of the states lies in shells that aren't named, such as most elements' outer s, or in no orbital, as between the atoms. Most metals' empty p shells aren't projected on, so their neighbours' counts and shares take in part of that weight.", "The d shell of Nd is wide enough to take in part of the neighbours' states, so its weight in the filled states and at the Fermi level can be too high.", "These states are calculated without spin–orbit coupling, which would split Sb 5p.", "The remaining notes are on the crystal's structure and ground state.", "Nd is calculated as trivalent, with its 4f electrons held in the core, so their moment and levels are left out. Its PAW file is pslibrary's, regenerated with an added f projector that was set by agreement with VASP.", "The ground state's values with spin–orbit coupling are our DFT code's without it, plus the changes that VASP finds in r²SCAN, since our DFT code can't add it with our PAW files that hold 4f electrons in the core."], "values": {"filled_shells": {"Nd 5d": {"electrons_per_atom": 2.1, "centre_eV": null, "lower_mark_eV": null, "upper_mark_eV": -1.0}, "Sb 5s": {"electrons_per_atom": 1.5, "centre_eV": -8.82, "lower_mark_eV": -9.2, "upper_mark_eV": -8.3}, "Sb 5p": {"electrons_per_atom": 3.8, "centre_eV": -1.98, "lower_mark_eV": -3.1, "upper_mark_eV": -1.0}}, "states_at_the_fermi_level_per_eV_per_atom": 0.11, "mean_states_per_eV_per_atom_in_ranges_from_the_fermi_level": {"−1.5 to 0 eV": 0.5, "−0.3 to 0 eV": 0.11, "0 to 0.3 eV": 0.13, "0 to 1.5 eV": 0.29}, "shares_at_the_fermi_level_percent": {"Nd 5d": 53, "Sb 5p": 44, "the rest": 3}, "states_at_the_fermi_level_per_eV_per_atom_of_its_element": {"Nd 5d": 0.12, "Sb 5s": 0.0, "Sb 5p": 0.1}}, "structure": {"cell": {"a": 6.37}, "sites": [["Nd", "4a", 0, 0, 0], ["Sb", "4b", 0.5, 0.5, 0.5]], "relaxed_in": "r²SCAN+rVV10", "starting_structure": "a measured one from the Crystallography Open Database"}, "ground_state": {"method": "r²SCAN+rVV10", "program": "our DFT code", "energy_above_hull_meV_per_atom": 0, "magnetic_order_without_4f_moments": "none"}, "notes_on_the_results": {"notes": ["Part of Nd 5d lies far down, among the s bands, which pull its lower mark down to −7.0 eV, and can pull its centre too, which comes out at −2.23 eV, so neither is given as a value.", "Within 1.5 eV of the Fermi level the density of states, per eV and atom and averaged over about 0.1 eV, is highest (1.22) at the lower end of that range. Within 1.5 eV of the Fermi level it is lowest (0.11) at −0.15 eV."]}, "run_times": {"this_property": ["Our DFT code, r²SCAN+rVV10 single point with density of states (2 atoms, 10×10×10 k-mesh, 18×18×18 k-mesh for the density of states): 10 s on 4 vCPUs (AMD EPYC)."]}}